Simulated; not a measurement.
{"formula": "PaSnCl6", "space_group": "R-3", "property": "refractive index and optical absorption", "method": {"name": "r²SCAN+rVV10 by independent particles, moved to HSE06's gap, without excitons, local fields, phonons or spin–orbit coupling", "program": "dft", "known_error": "We have no test on magnets, and in our tests on 54 other crystals with direct gaps over 1.2 eV, it missed the refractive index measured below the gap by 3% on average."}, "notes": ["Spin–orbit coupling, which is left out, splits a partly filled f shell, and may change the gap and this spectrum markedly.", "The onsets share the error of HSE06's gap. We have no test on such magnets, and in our tests on four magnetic dioxides of actinides HSE06 missed the measured gap by 0.3 eV on average.", "Coordinates of k are in the reciprocal axes of the conventional cell.", "The remaining notes are on the crystal's structure and ground state.", "Few compounds of Pa have been made, so a missing competing phase is likelier than usual.", "A partly filled 5f shell has several states in r²SCAN, and a calculation can end in one that is up to 0.1 eV per atom above the lowest, with another gap and another ranking of the magnetic orders.", "r²SCAN puts the filled 5f levels of protactinium too high and the empty ones too low, so the real gap may be much wider than r²SCAN's, as it was by 1.5 to 2 eV in our tests of three dioxides.", "With spin–orbit coupling a gap in r²SCAN+rVV10 is usually too narrow, so it needn't be nearer the real one than the gap without.", "r²SCAN+rVV10 can choose the wrong magnetic order, or give one to a crystal that really has none."], "caution": "Some of these results are doubtful; see the notes after them.", "values": {"refractive_index_at_long_wavelengths": 1.88, "electronic_permittivity": 3.54, "refractive_index_at_589_nm": 1.92, "refractive_index_at_589_nm_by_polarisation": {"across c": 1.92, "along c": 1.93}, "birefringence_at_long_wavelengths": 0.009, "birefringence_at_589_nm": 0.011, "abbe_number": 29, "onset_of_direct_absorption_at_1_per_μm_eV": 4.35, "onset_above_band_gap_eV": 1.25, "onset_of_direct_absorption_at_10_per_μm_eV": 5.15, "direct_absorption_at_589_nm_per_μm": 0, "efficiency_of_an_ideal_solar_cell_0.5_μm_thick_by_direct_absorption_percent": 0.6}, "structure": {"cell": {"a": 6.614, "c": 18.759}, "sites": [["Pa", "3a", 0, 0, 0], ["Sn", "3b", 0, 0, 0.5], ["Cl", "18f", -0.0212, 0.3171, 0.0814]], "relaxed_in": "r²SCAN+rVV10", "starting_structure": "a calculated one from the Alexandria database"}, "ground_state": {"method": "r²SCAN+rVV10", "program": "dft", "energy_above_hull_meV_per_atom": 40, "magnetic_order": "ferromagnetic", "kind_of_order_is_decided_in_this_method": false}, "notes_on_the_results": {"notes": ["Every transition is moved up by 1.98 eV, which makes the least direct gap 3.11 eV, as in HSE06. That is also its band gap, to within 0.02 eV.", "The transition across r²SCAN+rVV10's least direct gap, at the zone-boundary point k = (0, 0.5, 1), is forbidden or nearly so: its Kane energy 2|p|²/m is under 0.01 eV. No transition at that point up to 3.0 eV higher has a mean Kane energy of 1 eV.", "Direct absorption that is under 1 per μm, but can still matter in a thick piece, begins at the least direct gap of 3.11 eV.", "Some polarisation reaches 1 per μm at 4.26 eV, and at 4.71 eV all of them do, a spread of 0.45 eV. By axis, it is first reached at 4.71 eV across c and 4.26 eV along c. In between, the strongest absorption falls back to 1.1 per μm, at 4.63 eV.", "Up to 10 eV, the mean ε₂, smoothed by 0.1 eV, has peaks of 2.3 at 5.6 eV, 3.6 at 6.4 eV, 3.6 at 6.9 eV and 5.5 at 8.4 eV.", "Sunlight (AM1.5G) offers 1.3 mA/cm² above the band gap of 3.10 eV, of which a film 500 nm thick on a mirror, with no reflection at its front, absorbs 0.3. With only the radiative loss of a perfect absorber with that gap, a film's efficiency would be 0.6%. That is as uncertain as the absorption near the edge.", "The shift exceeds the gap that it corrects, so the strength of the absorption near the edge is uncertain. Where that absorption is strong, the index is uncertain too, even at long wavelengths. In a magnet one shift for all transitions is crude, and those within an ion's own shell, which colour many such crystals, are missing. With Pa, spin–orbit coupling could lower the edge by anything from almost nothing to about 1.2 eV, and no value from this spectrum is corrected for that. If p, d or f levels of Pa form a band edge, spin–orbit coupling mixes them, which can brighten a weak or forbidden transition, though not one that parity forbids, and can shrink the spread between polarisations. r²SCAN+rVV10 misplaces the f levels of Pa, so the transitions from or to them are unreliable.", "The remaining notes are on the crystal's structure and ground state.", "The ground state's moments on protactinium are the spins alone, without the orbital moments that spin–orbit coupling brings. The real moments on protactinium, and their order, may be quite different, or they may vanish.", "The magnetic order is undecided, since the lowest states are too close to rank with confidence.", "The gap depends on the order: in r²SCAN+rVV10 and on the same k-points, another state, with opposed spins and no net moment, has a gap that is 0.10 eV wider."]}, "run_times": {"this_property": ["HSE06 single point with band energies, 2 runs (8 atoms, 50 k-points, bands at 2 k-points, spin-polarised): 1.9 to 3.4 min each on 16 vCPUs (Intel Xeon).", "PBEsol+U single point, 2 runs (8 atoms, 16 k-points, spin-polarised): 3 to 4 s each on 4 vCPUs (AMD EPYC).", "PBEsol+U search for the lowest filling of the orbitals (8 atoms, 16 k-points, spin-polarised, light settings): 4 s on 4 vCPUs (AMD EPYC).", "r²SCAN+rVV10 single point with independent-particle optics, 2 runs (8 atoms, 196 k-points, spin-polarised): 31 s (1 k-point for the optics, 26 empty bands) and 97 s (55 empty bands, k·p interpolation between the k-points) on 16 vCPUs (Intel Xeon).", "Together these used 2.0 vCPU-hours."]}}